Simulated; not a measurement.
{"molecule": "NbO(OH)(OiPr)2", "what": "How hydroxodiisopropoxooxoniobium ionises, takes up an electron and breaks into ions, in the gas", "formula": "C6H15NbO4", "ligands": {"OH": "hydroxo", "OiPr": "isopropoxo"}, "about": "Each species is calculated as one molecule in vacuum, in its lowest form found. Molecules are chosen to fill series, and some have never been made.", "method": {"program": "PySCF 2.15.1, with density fitting. Our own code converges most of its orbitals, by direct minimisation, moves the atoms, and does some of its sums in a faster order.", "structures": "Relaxed in ωB97X-D3(BJ) and def2-TZVP (def2-SVP on C and H past 12 atoms), with core potentials beyond Kr, and with diffuse s and p functions for an anion. Differences of its forces gave the harmonic vibrations. Hirshfeld's charges and spins rest on spherical, spin-restricted Hartree–Fock atoms in their ground configurations, with fractional fillings.", "search": "A neutral's shapes, conformers and spins were searched with the learned potential OrbMol-v2, and then with DFT. Each ion was relaxed in its likely spins, first in def2-SVP, from the neutral's structure, from forms that the potential proposed and, with up to 8 atoms, from stretched and bent ones. It's the lowest form that any start reached, even if its bonds changed. Other isomers weren't searched for, and may lie lower.", "energies": "Differences of single points on those structures, with all electrons and scalar relativity (X2C), in x2c-TZVPPall with diffuse s, p and d functions (on H, x2c-TZVPall with a diffuse s). Each electronic state is the lowest found in ωB97X-D3(BJ), and the other methods start from it. Open shells are unrestricted, and so is a singlet where that was found to lower it. The main method is ωB97M-V, whose VV10 term is added after convergence, and B2GP-PLYP is a double hybrid. Each species has the spin that is lowest in ωB97M-V, unless all three other functionals put another lower. PBE0, and r²SCAN more so, tend to spread a hole or an extra electron too widely, which makes such ions too stable. An anion counts only if it holds its electron, in ωB97M-V and at its own structure, since the energy of one that doesn't depends on the basis.", "shared_terms": "Every method's value includes the same spin–orbit shift, from two-component X2C with Boettger's screening, in a split-valence basis, with 30% exact and 70% non-collinear Slater exchange, whose spin part is scaled where a transition metal's spin would otherwise change. In tests that scaling itself lowered a state by up to 0.14 eV (2% of an ionisation energy), and which states had it isn't recorded. The shift can also miss much of a degenerate level's lowering, which matters most in small radicals of heavy metals. Adiabatic values and thresholds are for 0 K, with the same unscaled zero-point energies. Vertical ones have none. An affinity is positive where the anion lies below the neutral.", "neutrals_whose_search_was_refined_in_PBE0-D3(BJ)_in_dft": ["NbO(OH)(OiPr)2", "NbO(OiPr)2", "OH", "OiPr"]}, "checks_against_measurements": ["On 24 measured vertical ionisation energies of transition metals' compounds (d⁰ and d¹⁰ halides and oxides, metallocenes and two carbonyls), ωB97M-V is off by a mean of 0.22 eV (2.3%), which passes the limit of 5% that was set beforehand, as do its trends. It had no case like this one, so this counts as unchecked.", "On 23 measured adiabatic ionisation energies of transition metals' compounds (small oxides, carbonyls, Cp compounds and three monofluorides), ωB97M-V is off by a mean of 0.22 eV (2.9%), which passes the limit of 5% that was set beforehand, as do its trends. It had no case like this one, so this counts as unchecked.", "On 36 measured adiabatic electron affinities of transition metals' compounds (mostly oxides and carbonyls, with only two halides), ωB97M-V is off by a mean of 0.20 eV (9.8%), which passes the limit of 12% that was set beforehand, as do its trends. It had no case like this one, so this counts as unchecked.", "On 14 measured vertical detachment energies (two thirds of them of metal halides' closed-shell anions), ωB97M-V is off by a mean of 0.13 eV (2.7%), but that is too few to judge. It gave no value for 1 more. Its mean signed error is -2.0%, and its largest is 0.22 eV. Its differences between related molecules are 17% off, and 5 of the 5 that are clearly not zero have the right sign. The other methods' mean errors are PBE0-D3(BJ) 11.1% on 14, r²SCAN-D4 15.0% on 14, B2GP-PLYP-D3(BJ) 5.4% on 14, CCSD(T) 1.2% on 14.", "On 16 measured thresholds of dissociative ionisation (of halomethanes, three hydrides and three carbonyls), ωB97M-V is off by a mean of 0.25 eV (2.1%), which passes the limit of 3% that was set beforehand, as do its trends. It had no case like this one, so this counts as unchecked.", "Vertical affinities and the other thresholds have no check of their own."], "check_of_the_search": "120 of these molecules, of up to 25 atoms, were drawn at random and calculated again from other starts, with twice the search. Of 63 main-group ones, 59 kept their ionisation energies and adiabatic affinity within 0.05 eV (about 0.5% of an ionisation energy), and in 1 a value changed by over 0.2 eV or only one search found the ion. Of 57 with a transition metal, 54 kept their ionisation energies and adiabatic affinity within 0.05 eV (about 0.5% of an ionisation energy), and in none a value changed by over 0.2 eV or only one search found the ion.", "check_in_a_second_code": "Psi4 1.11 repeated ωB97M-V's single points for 56 small molecules drawn at random, from its own first guess and with no search for the electronic state. Of 99 adiabatic ionisation energies and affinities, 88 agree within 0.02 eV (about 0.2% of an ionisation energy, or 1% of an affinity), and 9 differ by over 0.1 eV. In 8 of those Psi4's total energies are the higher, as they would be if it stopped in a higher state. The median difference is 0.3 meV. ", "doubts": ["Some of these results are doubtful; see the notes after them."], "ionisation": {"vertical_ionisation_energy": {"eV": {"ωB97M-V": 10.07, "PBE0-D3(BJ)": 9.57, "r²SCAN-D4": 9.23, "B2GP-PLYP-D3(BJ)": 9.91}, "agreement": "They agree on its sign, and span 0.84 eV (8% of ωB97M-V's).", "of_which_eV": {"spin–orbit": 0.0}}, "adiabatic_ionisation_energy": {"eV": {"ωB97M-V": 9.32, "PBE0-D3(BJ)": 9.15, "r²SCAN-D4": 9.01, "B2GP-PLYP-D3(BJ)": 9.34}, "agreement": "They agree on its sign, and span 0.33 eV (4% of ωB97M-V's).", "of_which_eV": {"zero-point": -0.06, "spin–orbit": 0.0}}, "the_ion's_relaxation_from_the_neutral's_structure_in_ωB97M-V_eV": -0.68, "the_orbital_that_is_emptied_in_ωB97M-V": {"percent_on": {"O 2p": 73, "C 2p": 18, "H 1s": 5}, "rms_radius_Å": 2.4, "without_that_electron_it_is_a": "doublet"}}, "attachment": {"adiabatic_electron_affinity": {"eV": {"ωB97M-V": 0.06, "PBE0-D3(BJ)": -0.03, "r²SCAN-D4": -0.04, "B2GP-PLYP-D3(BJ)": -0.18}, "agreement": "They disagree on its sign, and span 0.24 eV (400% of ωB97M-V's).", "of_which_eV": {"zero-point": 0.09, "spin–orbit": 0.0}}, "anion's_vertical_detachment_energy": {"eV": {"ωB97M-V": 1.16, "PBE0-D3(BJ)": 1.05, "r²SCAN-D4": 0.91, "B2GP-PLYP-D3(BJ)": 0.8}, "agreement": "They agree on its sign, and span 0.36 eV (31% of ωB97M-V's).", "of_which_eV": {"spin–orbit": 0.0}}, "the_extra_electron's_orbital_in_the_relaxed_anion_in_ωB97M-V": {"percent_on": {"Nb 4d": 62, "O 2p": 18, "Nb 5s": 13, "beyond the free atoms' filled and partly filled shells": 4}, "rms_radius_Å": 1.7, "without_that_electron_it_is_a": "singlet"}, "notes": ["At the neutral's structure, NbO(OH)(OiPr)2⁻ isn't bound in these calculations, so no vertical affinity is given."]}, "breaking": {"a_threshold_is": "The least energy that an electron has to bring, for two parts at rest in their lowest forms. An ion can appear later than that, since no barrier or rate of breaking is calculated, and attachment happens only at the molecule's resonances, which aren't calculated either. A negative threshold means that the step gives out energy. To break a bond into neutrals or an ion pair, an electron usually has to excite the molecule first, which can take several eV more than the energy given. Only the breaks that are listed were calculated, and another, such as one within a ligand or the loss of H2 or HX, may need less.", "breaks": [{"parts": [{"species": "Nb(OH)(OiPr)2", "name": "hydroxodiisopropoxoniobium", "spins": {"Nb(OH)(OiPr)2": "singlet", "Nb(OH)(OiPr)2⁺": "doublet", "Nb(OH)(OiPr)2⁻": "doublet"}, "in_ωB97M-V_eV": {"adiabatic ionisation energy": 5.74, "adiabatic electron affinity": 0.14}}, {"species": "O", "name": "oxygen atom", "spins": {"O": "triplet", "O⁺": "quartet", "O⁻": "doublet"}, "in_ωB97M-V_eV": {"adiabatic ionisation energy": 13.79, "adiabatic electron affinity": 1.47}}], "thresholds": [{"bond dissociation energy at 0 K": "NbO(OH)(OiPr)2 → Nb(OH)(OiPr)2 + O", "eV": {"ωB97M-V": 7.58, "PBE0-D3(BJ)": 7.74, "r²SCAN-D4": 8.11, "B2GP-PLYP-D3(BJ)": 7.92}, "agreement": "They agree on its sign, and span 0.53 eV (7% of ωB97M-V's).", "of_which_eV": {"zero-point": -0.13, "spin–orbit": 0.0}}, {"dissociative ionisation": "e⁻ + NbO(OH)(OiPr)2 → Nb(OH)(OiPr)2⁺ + O + 2 e⁻", "eV": {"ωB97M-V": 13.32, "PBE0-D3(BJ)": 13.21, "r²SCAN-D4": 13.46, "B2GP-PLYP-D3(BJ)": 13.47}, "agreement": "They agree on its sign, and span 0.26 eV (2% of ωB97M-V's).", "of_which_eV": {"zero-point": -0.1, "spin–orbit": 0.0}, "dissociation_energy_of_NbO(OH)(OiPr)2⁺_into_these_in_ωB97M-V_eV": 4.0}, {"dissociative ionisation": "e⁻ + NbO(OH)(OiPr)2 → Nb(OH)(OiPr)2 + O⁺ + 2 e⁻", "eV": {"ωB97M-V": 21.37, "PBE0-D3(BJ)": 21.57, "r²SCAN-D4": 21.8, "B2GP-PLYP-D3(BJ)": 21.57}, "agreement": "They agree on its sign, and span 0.43 eV (2% of ωB97M-V's).", "of_which_eV": {"zero-point": -0.13, "spin–orbit": 0.0}, "dissociation_energy_of_NbO(OH)(OiPr)2⁺_into_these_in_ωB97M-V_eV": 12.05}, {"dissociative attachment": "e⁻ + NbO(OH)(OiPr)2 → Nb(OH)(OiPr)2⁻ + O", "eV": {"ωB97M-V": 7.44, "PBE0-D3(BJ)": 7.47, "r²SCAN-D4": 7.77, "B2GP-PLYP-D3(BJ)": 7.86}, "agreement": "They agree on its sign, and span 0.42 eV (6% of ωB97M-V's).", "of_which_eV": {"zero-point": -0.17, "spin–orbit": 0.0}, "dissociation_energy_of_NbO(OH)(OiPr)2⁻_into_these_in_ωB97M-V_eV": 7.51}, {"dissociative attachment": "e⁻ + NbO(OH)(OiPr)2 → Nb(OH)(OiPr)2 + O⁻", "eV": {"ωB97M-V": 6.11, "PBE0-D3(BJ)": 6.37, "r²SCAN-D4": 6.62, "B2GP-PLYP-D3(BJ)": 6.55}, "agreement": "They agree on its sign, and span 0.51 eV (8% of ωB97M-V's).", "of_which_eV": {"zero-point": -0.13, "spin–orbit": 0.0}, "dissociation_energy_of_NbO(OH)(OiPr)2⁻_into_these_in_ωB97M-V_eV": 6.17}, {"ion pair": "e⁻ + NbO(OH)(OiPr)2 → Nb(OH)(OiPr)2⁺ + O⁻ + e⁻", "eV": {"ωB97M-V": 11.85, "PBE0-D3(BJ)": 11.85, "r²SCAN-D4": 11.97, "B2GP-PLYP-D3(BJ)": 12.09}, "agreement": "They agree on its sign, and span 0.24 eV (2% of ωB97M-V's).", "of_which_eV": {"zero-point": -0.1, "spin–orbit": 0.0}}]}, {"parts": [{"species": "NbO(OiPr)2", "name": "diisopropoxooxoniobium", "spins": {"NbO(OiPr)2": "doublet", "NbO(OiPr)2⁺": "singlet", "NbO(OiPr)2⁻": "singlet"}, "in_ωB97M-V_eV": {"adiabatic ionisation energy": 6.91, "adiabatic electron affinity": 0.92}}, {"species": "OH", "name": "hydroxyl radical", "spins": {"OH": "doublet", "OH⁺": "triplet", "OH⁻": "singlet"}, "in_ωB97M-V_eV": {"adiabatic ionisation energy": 12.98, "adiabatic electron affinity": 1.7}}], "thresholds": [{"bond dissociation energy at 0 K": "NbO(OH)(OiPr)2 → NbO(OiPr)2 + OH", "eV": {"ωB97M-V": 5.09, "PBE0-D3(BJ)": 5.01, "r²SCAN-D4": 5.07, "B2GP-PLYP-D3(BJ)": 5.16}, "agreement": "They agree on its sign, and span 0.15 eV (3% of ωB97M-V's).", "of_which_eV": {"zero-point": -0.14, "spin–orbit": 0.0}}, {"dissociative ionisation": "e⁻ + NbO(OH)(OiPr)2 → NbO(OiPr)2⁺ + OH + 2 e⁻", "eV": {"ωB97M-V": 11.99, "PBE0-D3(BJ)": 11.82, "r²SCAN-D4": 11.81, "B2GP-PLYP-D3(BJ)": 11.85}, "agreement": "They agree on its sign, and span 0.18 eV (2% of ωB97M-V's).", "of_which_eV": {"zero-point": -0.12, "spin–orbit": 0.0}, "dissociation_energy_of_NbO(OH)(OiPr)2⁺_into_these_in_ωB97M-V_eV": 2.67}, {"dissociative ionisation": "e⁻ + NbO(OH)(OiPr)2 → NbO(OiPr)2 + OH⁺ + 2 e⁻", "eV": {"ωB97M-V": 18.06, "PBE0-D3(BJ)": 17.96, "r²SCAN-D4": 18.06, "B2GP-PLYP-D3(BJ)": 18.09}, "agreement": "They agree on its sign, and span 0.13 eV (1% of ωB97M-V's).", "of_which_eV": {"zero-point": -0.18, "spin–orbit": 0.0}, "dissociation_energy_of_NbO(OH)(OiPr)2⁺_into_these_in_ωB97M-V_eV": 8.74}, {"dissociative attachment": "e⁻ + NbO(OH)(OiPr)2 → NbO(OiPr)2⁻ + OH", "eV": {"ωB97M-V": 4.17, "PBE0-D3(BJ)": 4.26, "r²SCAN-D4": 4.36, "B2GP-PLYP-D3(BJ)": 4.32}, "agreement": "They agree on its sign, and span 0.19 eV (5% of ωB97M-V's).", "of_which_eV": {"zero-point": -0.2, "spin–orbit": 0.0}, "dissociation_energy_of_NbO(OH)(OiPr)2⁻_into_these_in_ωB97M-V_eV": 4.23}, {"dissociative attachment": "e⁻ + NbO(OH)(OiPr)2 → NbO(OiPr)2 + OH⁻", "eV": {"ωB97M-V": 3.38, "PBE0-D3(BJ)": 3.43, "r²SCAN-D4": 3.46, "B2GP-PLYP-D3(BJ)": 3.42}, "agreement": "They agree on its sign, and span 0.08 eV (2% of ωB97M-V's).", "of_which_eV": {"zero-point": -0.14, "spin–orbit": 0.0}, "dissociation_energy_of_NbO(OH)(OiPr)2⁻_into_these_in_ωB97M-V_eV": 3.45}, {"ion pair": "e⁻ + NbO(OH)(OiPr)2 → NbO(OiPr)2⁺ + OH⁻ + e⁻", "eV": {"ωB97M-V": 10.29, "PBE0-D3(BJ)": 10.25, "r²SCAN-D4": 10.2, "B2GP-PLYP-D3(BJ)": 10.11}, "agreement": "They agree on its sign, and span 0.18 eV (2% of ωB97M-V's).", "of_which_eV": {"zero-point": -0.11, "spin–orbit": 0.0}}]}, {"parts": [{"species": "NbO(OH)(OiPr)", "name": "hydroxo(isopropoxo)oxoniobium", "spins": {"NbO(OH)(OiPr)": "doublet", "NbO(OH)(OiPr)⁺": "singlet", "NbO(OH)(OiPr)⁻": "singlet"}, "in_ωB97M-V_eV": {"adiabatic ionisation energy": 7.25, "adiabatic electron affinity": 0.93}}, {"species": "OiPr", "name": "isopropoxyl radical", "spins": {"OiPr": "doublet", "OiPr⁺": "singlet", "OiPr⁻": "singlet"}, "in_ωB97M-V_eV": {"adiabatic ionisation energy, to OiPr⁺ (rearranged)": 5.56, "adiabatic electron affinity": 1.72}, "notes": ["OiPr⁺ has 1 stretched or broken C–H bond (1.89 Å) and 1 new O–H contact at a bonding distance (0.98 Å).", "In the search's def2-SVP, the lowest form with the neutral's bonds is a triplet 4.2 eV higher, which may not be a minimum."]}], "thresholds": [{"bond dissociation energy at 0 K": "NbO(OH)(OiPr)2 → NbO(OH)(OiPr) + OiPr", "eV": {"ωB97M-V": 4.68, "PBE0-D3(BJ)": 4.59, "r²SCAN-D4": 4.62, "B2GP-PLYP-D3(BJ)": 4.87}, "agreement": "They agree on its sign, and span 0.28 eV (6% of ωB97M-V's).", "of_which_eV": {"zero-point": -0.13, "spin–orbit": 0.0}}, {"dissociative ionisation": "e⁻ + NbO(OH)(OiPr)2 → NbO(OH)(OiPr)⁺ + OiPr + 2 e⁻", "eV": {"ωB97M-V": 11.93, "PBE0-D3(BJ)": 11.77, "r²SCAN-D4": 11.72, "B2GP-PLYP-D3(BJ)": 11.94}, "agreement": "They agree on its sign, and span 0.22 eV (2% of ωB97M-V's).", "of_which_eV": {"zero-point": -0.1, "spin–orbit": 0.0}, "dissociation_energy_of_NbO(OH)(OiPr)2⁺_into_these_in_ωB97M-V_eV": 2.61}, {"dissociative ionisation": "e⁻ + NbO(OH)(OiPr)2 → NbO(OH)(OiPr) + OiPr⁺ (rearranged) + 2 e⁻", "eV": {"ωB97M-V": 10.24, "PBE0-D3(BJ)": 10.25, "r²SCAN-D4": 10.31, "B2GP-PLYP-D3(BJ)": 10.46}, "agreement": "They agree on its sign, and span 0.22 eV (2% of ωB97M-V's).", "of_which_eV": {"zero-point": -0.08, "spin–orbit": 0.0}, "dissociation_energy_of_NbO(OH)(OiPr)2⁺_into_these_in_ωB97M-V_eV": 0.92}, {"dissociative attachment": "e⁻ + NbO(OH)(OiPr)2 → NbO(OH)(OiPr)⁻ + OiPr", "eV": {"ωB97M-V": 3.75, "PBE0-D3(BJ)": 3.81, "r²SCAN-D4": 3.88, "B2GP-PLYP-D3(BJ)": 3.98}, "agreement": "They agree on its sign, and span 0.23 eV (6% of ωB97M-V's).", "of_which_eV": {"zero-point": -0.17, "spin–orbit": 0.0}, "dissociation_energy_of_NbO(OH)(OiPr)2⁻_into_these_in_ωB97M-V_eV": 3.81}, {"dissociative attachment": "e⁻ + NbO(OH)(OiPr)2 → NbO(OH)(OiPr) + OiPr⁻", "eV": {"ωB97M-V": 2.96, "PBE0-D3(BJ)": 2.97, "r²SCAN-D4": 2.95, "B2GP-PLYP-D3(BJ)": 3.09}, "agreement": "They agree on its sign, and span 0.14 eV (5% of ωB97M-V's).", "of_which_eV": {"zero-point": -0.18, "spin–orbit": 0.0}, "dissociation_energy_of_NbO(OH)(OiPr)2⁻_into_these_in_ωB97M-V_eV": 3.02}, {"ion pair": "e⁻ + NbO(OH)(OiPr)2 → NbO(OH)(OiPr)⁻ + OiPr⁺ (rearranged) + e⁻", "eV": {"ωB97M-V": 9.31, "PBE0-D3(BJ)": 9.47, "r²SCAN-D4": 9.56, "B2GP-PLYP-D3(BJ)": 9.57}, "agreement": "They agree on its sign, and span 0.26 eV (3% of ωB97M-V's).", "of_which_eV": {"zero-point": -0.12, "spin–orbit": 0.0}}]}], "notes": ["In ωB97M-V the lowest dissociative ionisation here is e⁻ + NbO(OH)(OiPr)2 → NbO(OH)(OiPr) + OiPr⁺ (rearranged) + 2 e⁻, at 10.24 eV. It's the lowest in the other methods too.", "Of the thresholds given, the lowest whose ion keeps its own bonds is e⁻ + NbO(OH)(OiPr)2 → NbO(OH)(OiPr)⁺ + OiPr + 2 e⁻, at 11.93 eV.", "In ωB97M-V the lowest dissociative attachment here is e⁻ + NbO(OH)(OiPr)2 → NbO(OH)(OiPr) + OiPr⁻, at 2.96 eV. It's the lowest in the other methods too."]}, "structures": [{"species": "NbO(OH)(OiPr)2", "spin": "singlet", "in_ωB97X-D3(BJ)": {"parts": [{"part": "Nb", "count": 1, "Hirshfeld_charge_e": 0.95}, {"part": "O", "count": 1, "distances_Å": {"Nb–O": 1.702}, "Hirshfeld_charge_e": -0.43}, {"part": "OH", "count": 1, "distances_Å": {"Nb–O": 1.915}, "Hirshfeld_charge_e": -0.21}, {"part": "OiPr", "count": 2, "distances_Å": {"Nb–O": 1.887}, "Hirshfeld_charge_e": -0.15}], "angles_degrees": {"O–Nb–O": [109, 110]}, "zero_point_energy_eV": 5.831, "atoms_Å": "Nb 0.000 0.000 0.000; O -1.494 -0.560 -0.593; O 1.308 -0.047 -1.398; H 1.198 -0.333 -2.309; C -0.205 -3.399 1.240; C -0.011 -2.205 2.165; C -1.304 -1.772 2.846; O 0.533 -1.108 1.431; H -0.566 -4.274 1.804; H 0.745 -3.668 0.754; H -0.947 -3.159 0.460; H 0.740 -2.457 2.935; H -2.065 -1.518 2.090; H -1.703 -2.582 3.477; H -1.129 -0.891 3.482; C -2.315 2.111 1.775; C -1.297 2.691 0.801; C -1.907 3.037 -0.551; O -0.224 1.766 0.624; H -1.831 1.848 2.728; H -2.774 1.203 1.349; H -3.116 2.838 1.982; H -0.846 3.597 1.243; H -2.354 2.139 -1.007; H -2.695 3.798 -0.438; H -1.137 3.434 -1.230"}}, {"species": "NbO(OH)(OiPr)2⁺", "spin": "doublet", "⟨S²⟩_in_ωB97M-V": 0.76, "starts_relaxed": {"by the learned potential": 42, "by DFT": 3}, "in_ωB97X-D3(BJ)": {"parts": [{"part": "Nb", "count": 1, "Hirshfeld_charge_e": 1.04, "Hirshfeld_spin": 0.0}, {"part": "O", "count": 1, "distances_Å": {"Nb–O": 1.685}, "Hirshfeld_charge_e": -0.37, "Hirshfeld_spin": 0.03}, {"part": "OH", "count": 1, "distances_Å": {"Nb–O": 1.865}, "Hirshfeld_charge_e": -0.12, "Hirshfeld_spin": 0.0}, {"part": "OiPr", "count": 1, "distances_Å": {"Nb–O": 2.094}, "Hirshfeld_charge_e": 0.45, "Hirshfeld_spin": 0.96}, {"part": "OiPr", "count": 1, "distances_Å": {"Nb–O": 1.834}, "Hirshfeld_charge_e": 0.0, "Hirshfeld_spin": 0.02}], "angles_degrees": {"O–Nb–O": [102, 109, 110, 111, 113]}, "zero_point_energy_eV": 5.766, "atoms_Å": "Nb 0.000 0.000 0.000; O -1.375 -0.431 -0.874; O 1.470 0.204 -1.129; H 1.705 0.183 -2.064; C -1.094 -3.507 0.944; C -0.613 -2.360 1.994; C -1.787 -1.572 2.533; O 0.270 -1.658 1.250; H -1.750 -4.147 1.552; H -0.225 -4.064 0.575; H -1.643 -3.013 0.131; H -0.055 -2.954 2.745; H -2.372 -1.119 1.716; H -2.452 -2.230 3.110; H -1.422 -0.777 3.201; C -2.655 2.123 1.467; C -1.264 2.636 1.139; C -1.200 3.470 -0.130; O -0.361 1.506 0.982; H -2.650 1.530 2.394; H -3.048 1.508 0.640; H -3.340 2.971 1.614; H -0.851 3.204 1.988; H -1.597 2.901 -0.987; H -1.810 4.378 -0.013; H -0.166 3.777 -0.345"}}, {"species": "NbO(OH)(OiPr)2⁻", "spin": "doublet", "⟨S²⟩_in_ωB97M-V": 0.75, "starts_relaxed": {"by the learned potential": 42, "by DFT": 3}, "in_ωB97X-D3(BJ)": {"parts": [{"part": "Nb", "count": 1, "Hirshfeld_charge_e": 0.71, "Hirshfeld_spin": 0.78}, {"part": "O", "count": 1, "distances_Å": {"Nb–O": 1.749}, "Hirshfeld_charge_e": -0.54, "Hirshfeld_spin": 0.03}, {"part": "OH", "count": 1, "distances_Å": {"Nb–O": 2.018}, "Hirshfeld_charge_e": -0.35, "Hirshfeld_spin": 0.05}, {"part": "OiPr", "count": 2, "distances_Å": {"Nb–O": 1.986}, "Hirshfeld_charge_e": -0.41, "Hirshfeld_spin": 0.07}], "angles_degrees": {"O–Nb–O": [95, 96, 103, 132]}, "zero_point_energy_eV": 5.745, "atoms_Å": "Nb 0.000 0.000 0.000; O -1.457 -0.712 -0.655; O 1.772 0.481 -0.837; H 1.975 0.263 -1.749; C -0.384 -3.563 1.006; C 0.097 -2.445 1.936; C -1.054 -1.918 2.799; O 0.697 -1.422 1.198; H -0.843 -4.393 1.574; H 0.465 -3.961 0.426; H -1.123 -3.153 0.299; H 0.866 -2.869 2.620; H -1.864 -1.548 2.149; H -1.458 -2.711 3.454; H -0.707 -1.082 3.427; C -2.050 1.873 2.231; C -1.678 2.481 0.875; C -2.847 2.385 -0.110; O -0.536 1.884 0.339; H -1.183 1.903 2.911; H -2.345 0.819 2.104; H -2.887 2.420 2.700; H -1.453 3.558 1.042; H -3.052 1.325 -0.330; H -3.758 2.861 0.294; H -2.581 2.882 -1.058"}}], "notes_on_the_results": {"doubts": ["The methods disagree on the spin of Nb(OH)(OiPr)2: the triplet is lower in r²SCAN-D4, by up to 0.02 eV. The relaxed Nb(OH)(OiPr)2 is taken as the singlet in every method.", "In the reference determinant of B2GP-PLYP-D3(BJ), Nb(OH)(OiPr)2⁻ is a mixture of spins (⟨S²⟩ is 1.12, against 0.75 for a pure doublet), which makes B2GP-PLYP-D3(BJ) less sure."]}, "run_times": ["ωB97X-D3(BJ) relaxations of a neutral species, with its vibrations, and its single points in four functionals and with spin–orbit coupling, and its ions at that structure, its Hartree–Fock orbitals and its dipole in small fields, in PySCF, 3 runs (24 to 26 atoms): 1,662 to 2,048 s each on 16 vCPUs (AMD EPYC, Intel Xeon).", "search over the ions' shapes, conformers and spins, with the learned potential OrbMol-v2, 5 runs (11 to 26 atoms): 86 to 228 s each on 4 vCPUs (AMD EPYC).", "ωB97X-D3(BJ) relaxations of a cation, with its vibrations, and its single points in four functionals and with spin–orbit coupling, in PySCF, 3 runs (24 to 26 atoms): 1,313 to 2,459 s each on 16 vCPUs (AMD EPYC).", "ωB97X-D3(BJ) relaxations of an anion, with its vibrations, and its single points in four functionals and with spin–orbit coupling, in PySCF, 3 runs (24 to 26 atoms): 2,344 to 7,616 s each on 16 vCPUs (AMD EPYC).", "search over shapes, conformers and spins, with the learned potential OrbMol-v2, 2 runs (15 to 25 atoms): 45 to 135 s each on 4 vCPUs (AMD EPYC).", "ωB97X-D3(BJ) relaxations of a neutral species, with its vibrations, and its single points in four functionals and with spin–orbit coupling, and its ions at that structure, its Hartree–Fock orbitals and its dipole in small fields, in PySCF, 3 runs (1 to 11 atoms): 21 to 657 s each on 4 vCPUs (AMD EPYC).", "ωB97X-D3(BJ) relaxations of a cation, with its vibrations, and its single points in four functionals and with spin–orbit coupling, in PySCF, 3 runs (1 to 11 atoms): 7 to 291 s each on 4 vCPUs (AMD EPYC).", "ωB97X-D3(BJ) relaxations of an anion, with its vibrations, and its single points in four functionals and with spin–orbit coupling, in PySCF, 3 runs (1 to 11 atoms): 10 to 451 s each on 4 vCPUs (AMD EPYC).", "ωB97X-D3(BJ) relaxations of a neutral species, with its vibrations, and its single points in four functionals and with spin–orbit coupling, and its ions at that structure, its Hartree–Fock orbitals and its dipole in small fields, in PySCF (15 atoms): 1,193 s on 8 vCPUs (AMD EPYC).", "ωB97X-D3(BJ) relaxations of a cation, with its vibrations, and its single points in four functionals and with spin–orbit coupling, in PySCF (15 atoms): 705 s on 8 vCPUs (AMD EPYC).", "ωB97X-D3(BJ) relaxations of an anion, with its vibrations, and its single points in four functionals and with spin–orbit coupling, in PySCF (15 atoms): 967 s on 8 vCPUs (AMD EPYC)."]}